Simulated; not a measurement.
{"formula": "ZnIn3Ga3Ge2", "space_group": "P-62m", "property": "plasma frequency and Fermi velocity", "method": {"name": "r²SCAN", "program": "The DFT code and BoltzTraP2 26.3.1", "known_error": "In our tests on 28 metals, its plasma frequencies missed the measured ones by 13% in the median and were mostly too high, most of all in the magnets Fe and FeSn, at 1.7 and 2.6 times the measured."}, "notes": ["BoltzTraP2 interpolated the bands from 1540 irreducible k-points. The sums over the Fermi surface are at 300 K, without spin–orbit coupling. The plasma frequency is Drude's, unscreened. All electrons are taken to have one mean free path λ, which isn't calculated. Correlations that make electrons heavier are left out."], "structure": {"cell": {"a": 7.127, "c": 4.244}, "sites": [["Zn", "1a", 0, 0, 0], ["In", "3f", 0.3998, 0, 0], ["Ga", "3g", 0.7516, 0, 0.5], ["Ge", "2d", "1/3", "2/3", 0.5]], "relaxed_in": "r²SCAN", "starting_structure": "a calculated one from the Alexandria database"}, "values": {"plasma_frequency_eV": 6.63, "rms_fermi_velocity_1e5_m_per_s": 9.69, "resistivity_times_mean_free_path_1e-16_ohm_m2": 11.7, "lowest_plasma_frequency_eV": 6.56, "highest_plasma_frequency_eV": 6.76, "resistivity_times_mean_free_path_along_best_axis_1e-16_ohm_m2": 11.3, "resistivity_times_mean_free_path_along_worst_axis_1e-16_ohm_m2": 11.9}, "ground_state": {"method": "r²SCAN", "program": "dft", "energy_above_hull_meV_per_atom": 133, "magnetic_order": "none"}, "notes_on_the_results": {"notes": ["The plasma frequency is 6.56 eV in the ab plane and 6.76 along c, with a root mean square of 6.63. On their own k-mesh, these sums have 0.37 states per eV and atom at the Fermi level.", "The resistivity times λ is 11.9 × 10⁻¹⁶ Ω m² in the ab plane and 11.3 along c, with a harmonic mean of 11.7."]}, "run_times": {"this_property": ["r²SCAN single point with band energies, 2 runs (9 atoms, 324 k-points): 26 s (bands at 48 k-points) and 37 s (bands at 108 k-points) on 4 vCPUs (Intel Xeon).", "r²SCAN single point with band energies, 7 runs (9 atoms, 324 k-points): from 12 s (bands at 320 k-points) to 60 s (bands at 1,540 k-points) on 16 vCPUs, summing to 3.7 min.", "BoltzTraP2, band interpolation and Boltzmann transport, 5 runs (9 atoms): from 10 s (7 bands, 48 irreducible k-points) to 29 s (8 bands, 1,540 irreducible k-points) on 4 vCPUs (AMD EPYC), summing to 77 s.", "Together these used 69 vCPU-minutes."]}}